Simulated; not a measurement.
{"formula": "Na5Dy4Si4O16F", "space_group": "I-4", "property": "elastic stiffness", "method": {"name": "r²SCAN, from the stresses under strains of about 1% with the atoms relaxed, at 0 K", "program": "our DFT code", "known_error": "In our tests of r²SCAN on semiconductors and insulators without moments, the bulk modulus was typically 6% from the measured one (167 crystals), and the shear modulus 4%, mostly too high (57)."}, "notes": ["The constants are the independent ones, in Voigt's notation, with x along a and y in the plane of a and b.", "The first three moduli are a polycrystal's, as Hill's means of Reuss's and Voigt's bounds, and they give the sound speeds and the Debye temperature. The hydrostatic bulk modulus is a single crystal's, in the limit of zero pressure. The minimum conductivity is Cahill's estimate of what vibrations alone would carry in the same solid fully disordered, at high temperature, and isn't the crystal's.", "An elastically stable crystal can still have unstable vibrations.", "With 4f held in the core, any softening from those electrons' order or their response to a strain is left out. In our tests on 19 such crystals of trivalent lanthanides, eight of them elements, the bulk modulus was typically 4% from the measured one.", "The remaining notes are on the crystal's structure and ground state.", "Dy is calculated as trivalent, with its 4f electrons held in the core, so their moment and levels are left out. Its PAW file is pslibrary's, regenerated with an added f projector that was set by agreement with VASP.", "The gap in r²SCAN is usually too narrow, but the 4f levels that are left out, above all Pr's and Tb's, can really lie inside a wide gap, and make the real one narrower still."], "values": {"bulk_modulus_GPa": 119, "shear_modulus_GPa": 55.7, "young_modulus_GPa": 145, "poisson_ratio": 0.3, "elastically_stable": true, "elastic_constants_GPa": {"C11": 187, "C12": 87.1, "C13": 76.3, "C33": 222, "C44": 56.3, "C66": 50.3, "C16": -6.9}, "density_g_per_cm3": 5.33, "hydrostatic_bulk_modulus_GPa": 119, "bulk_modulus_bounds_GPa": [119, 120], "shear_modulus_bounds_GPa": [55.1, 56.4], "universal_anisotropy_index": 0.12, "bulk_over_shear_modulus": 2.14, "young_moduli_along_x_y_z_GPa": [136, 136, 180], "linear_compressibilities_along_x_y_z_per_TPa": [2.96, 2.96, 2.47], "longitudinal_sound_speed_km_per_s": 6.03, "transverse_sound_speed_km_per_s": 3.23, "mean_sound_speed_km_per_s": 3.61, "debye_temperature_K": 470, "minimum_lattice_thermal_conductivity_W_per_m_K": 1.3}, "structure": {"cell": {"a": 11.538, "c": 5.396}, "sites": [["Na", "2a", 0, 0, 0], ["Na", "8g", 0.0891, 0.3946, 0.4897], ["Dy", "8g", 0.1155, 0.8179, 0.4759], ["Si", "8g", 0.1039, 0.247, 0.9888], ["O", "8g", 0.0336, 0.2071, 0.7414], ["O", "8g", 0.0488, 0.1853, 0.2322], ["O", "8g", 0.1097, 0.3873, 0.0179], ["O", "8g", 0.2034, 0.7636, 0.0676], ["F", "2b", 0, 0, 0.5]], "relaxed_in": "r²SCAN", "starting_structure": "a calculated one from the Materials Project"}, "ground_state": {"method": "r²SCAN", "program": "our DFT code", "energy_above_hull_meV_per_atom": 0, "magnetic_order_without_4f_moments": "none"}, "run_times": {"this_property": ["Our DFT code, r²SCAN relaxation in a fixed cell for the elastic constants, 5 runs (30 atoms, 48 k-points): from 15 s (3 steps) to 38 s (5 steps) on 16 vCPUs (AMD EPYC), summing to 2.5 min."]}}